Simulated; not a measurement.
{"formula": "HfTi4N4", "space_group": "I4/m", "property": "relaxed structure and formation energy", "method": {"name": "r²SCAN", "program": "dft", "known_error": "On compounds other than oxides and halides in our tests, it missed measured formation enthalpies by 0.06 eV per atom and volumes by 1.6% on average. Its competing phases and elements may have used any of our builds. Put on one zero, their energies agreed within 0.13 meV per atom in nine of ten, but about one magnetic run in fifty ended in another state."}, "notes": ["A learned potential took the relaxation's first steps, and DFT finished it. No distortion of lower symmetry was looked for, except any that an order of spins or orbitals brings, so the crystal may be unstable against one.", "The values with spin–orbit coupling rest on a further run, with no atom moved. All the others leave it out.", "The hull is built from a list of measured and predicted phases of these elements, in the same method. Most of those were relaxed by a learned potential and then loosely by DFT, which in a few left the potential's cell as it was.", "In our tests the cohesive energies of 22 transition metals missed by 0.4 eV per atom on average, and a compound carries its elements' errors in proportion.", "The states at the Fermi level are averaged over about 0.1 eV.", "The formation energy is relative to hcp Hf, ω-Ti (lower in r²SCAN than its usual form) and N₂ molecules.", "Our list of phases has no other structure of this formula, so none was compared."], "values": {"formation_energy_eV_per_atom": -1.765, "energy_above_hull_meV_per_atom": 47, "cohesive_energy_eV_per_atom": 6.68, "band_gap_eV": 0.0, "states_at_fermi_level_per_eV_per_atom": 0.48, "unenhanced_sommerfeld_coefficient_mJ_per_K2_per_mol_of_atoms": 1.13, "density_g_per_cm3": 7.18, "volume_Å3_per_atom": 10.95, "magnetic_order": "none", "formation_energy_with_spin_orbit_eV_per_atom": -1.765, "band_gap_with_spin_orbit_eV": 0.0, "states_at_fermi_level_with_spin_orbit_per_eV_per_atom": 0.48, "dimensions_of_bonding": 3, "is_polar": false, "nearest_neighbours_Å": {"Ti–N": 2.06, "Hf–N": 2.2}, "neighbours": {"Hf": "4 N at 2.20 Å and 12 Ti (4 at 2.97 and 8 at 3.10 Å)", "Ti": "5 N at 2.06 to 2.15 Å, 9 Ti at 2.92 to 3.22 Å and 3 Hf (1 at 2.97 and 2 at 3.10 Å)", "N": "5 Ti at 2.06 to 2.15 Å and 1 Hf at 2.20 Å"}, "lowest_mixture_of_other_formulas": [{"formula": "Ti6N5", "space_group": "C2/m", "share_of_atoms": 0.611, "formation_energy_eV_per_atom": -1.854, "structure_is_from": "Alexandria"}, {"formula": "HfTi2N2", "space_group": "Immm", "share_of_atoms": 0.278, "formation_energy_eV_per_atom": -1.675, "structure_is_from": "Alexandria"}, {"formula": "HfN", "space_group": "P6_3/mmc", "share_of_atoms": 0.111, "formation_energy_eV_per_atom": -1.918, "structure_is_from": "OQMD"}], "energy_above_that_mixture_meV_per_atom": 47}, "structure": {"cell": {"a": 6.834, "c": 4.221}, "sites": [["Hf", "2a", 0, 0, 0], ["Ti", "8h", 0.1849, 0.3932, 0], ["N", "8h", 0.1027, 0.695, 0]], "relaxed_in": "r²SCAN", "before_relaxation": {"source": "a calculated one from the Alexandria database", "space_group": "I4/m", "cell": {"a": 6.857, "c": 4.253}, "sites": [["Hf", "2a", 0, 0, 0], ["Ti", "8h", 0.1839, 0.3927, 0], ["N", "8h", 0.1031, 0.6956, 0]]}}, "notes_on_the_results": {"notes": ["Through its 4 N, Hf shares edges with 4 Ti, and corners with 12 Ti. Through its 5 N, Ti shares edges with 1 Hf and 7 Ti, and corners with 3 Hf and 6 Ti (Ti–N–Ti 97 to 176°).", "The HfN in the mixture lies 39 meV per atom below a measured form, which is in space group Fm-3m (COD 1539063).", "The relaxed crystal is itself among the listed phases, one from Alexandria.", "No lower state came from starting with parallel or opposed spins."]}, "run_times": {"relaxation_and_ground_state": ["The learned potential PET-MAD, first guess at the structure, which DFT may not use (9 atoms): 12 s on 4 vCPUs (Intel Xeon).", "r²SCAN single point, 13 runs: from 5 s (9 atoms, 96 k-points, spin-polarised) to 32 s (18 atoms, 180 k-points, spin-polarised, light settings) on 4 vCPUs, summing to 3.7 min.", "r²SCAN relaxation (9 atoms, 384 k-points, 6 steps): 17 s on 4 vCPUs (Intel Xeon 6975P-C).", "r²SCAN single point with band energies (9 atoms, 500 k-points, bands at 282 k-points): 22 s on 4 vCPUs (Intel Xeon 6975P-C).", "r²SCAN single point with density of states (9 atoms, 7×7×7 k-mesh, 14×14×14 k-mesh for the density of states): 15 s on 4 vCPUs (Intel Xeon 6975P-C).", "r²SCAN+SOC single point with density of states (9 atoms, 7×7×7 k-mesh, 14×14×14 k-mesh for the density of states): 4 s on one H100 GPU.", "Together these used 19 vCPU-minutes and 4 s of an H100."]}}